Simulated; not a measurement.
{"formula": "Sr3Pd2Ag3", "space_group": "Cmcm", "property": "relaxed structure and formation energy", "method": {"name": "r²SCAN", "program": "dft", "known_error": "On alloys and other crystals with few anions or none in our tests, it missed measured formation enthalpies by 0.05 eV per atom and volumes by 1.5% on average. Its competing phases and elements may have used any of our builds. Put on one zero, their energies agreed within 0.13 meV per atom in nine of ten, but about one magnetic run in fifty ended in another state."}, "notes": ["A learned potential took the relaxation's first steps, and DFT finished it. No distortion of lower symmetry was looked for, except any that an order of spins or orbitals brings, so the crystal may be unstable against one.", "The hull is built from a list of measured and predicted phases of these elements, in the same method. Most of those were relaxed by a learned potential and then loosely by DFT, which in a few left the potential's cell as it was.", "In our tests the cohesive energies of 22 transition metals missed by 0.4 eV per atom on average, and a compound carries its elements' errors in proportion.", "The states at the Fermi level are averaged over about 0.1 eV.", "A label such as Sr1 counts that element's sites, in the structure's order.", "The formation energy is relative to fcc Sr (ferromagnetic in r²SCAN, unlike the real metal; the moments lower that metal by about 8 meV per Sr atom), fcc Pd (ferromagnetic in r²SCAN, unlike the real metal; the moments lower that metal by about 10 meV per Pd atom) and fcc Ag.", "Our list of phases has no other structure of this formula, so none was compared."], "values": {"formation_energy_eV_per_atom": -0.403, "energy_above_hull_meV_per_atom": 48, "cohesive_energy_eV_per_atom": 3.18, "band_gap_eV": 0.0, "states_at_fermi_level_per_eV_per_atom": 0.35, "unenhanced_sommerfeld_coefficient_mJ_per_K2_per_mol_of_atoms": 0.82, "density_g_per_cm3": 6.43, "volume_Å3_per_atom": 25.8, "magnetic_order": "none", "dimensions_of_bonding": 3, "is_polar": false, "nearest_neighbours_Å": {"Pd–Ag": 2.72, "Sr–Ag": 3.21}, "neighbours": {"Sr1": "5 Ag (1 at 3.25, 2 at 3.26 and 2 at 3.37 Å), 4 Pd at 3.35 Å and 6 Sr (2 at 3.94 and 4 at 4.17 Å)", "Sr2": "7 Ag at 3.21 to 3.45 Å, 4 Pd (2 at 3.22, 1 at 3.32 and 1 at 3.49 Å) and 4 Sr (1 at 3.87, 1 at 3.94 and 2 at 4.17 Å)", "Pd": "4 Ag (3 at 2.72 and 1 at 3.19 Å) and 6 Sr at 3.22 to 3.49 Å", "Ag1": "2 Pd at 2.72 Å (115° apart) and 7 Sr (1 at 3.25, 2 at 3.26 and 4 at 3.45 Å)", "Ag2": "3 Pd (2 at 2.72 and 1 at 3.19 Å), 1 Ag at 2.82 Å and 6 Sr at 3.21 to 3.43 Å"}, "lowest_mixture_of_other_formulas": [{"formula": "Sr2Pd2Ag", "space_group": "Immm", "share_of_atoms": 0.625, "formation_energy_eV_per_atom": -0.55, "structure_is_by_analogy": true}, {"formula": "SrAg2", "space_group": "Imma", "share_of_atoms": 0.375, "formation_energy_eV_per_atom": -0.287, "structure_is_from": "the Materials Project"}], "energy_above_that_mixture_meV_per_atom": 48}, "structure": {"cell": {"a": 4.607, "b": 11.13, "c": 16.101}, "sites": [["Sr", "4c", 0, 0.122, 0.25], ["Sr", "8f", 0, 0.3995, 0.0982], ["Pd", "8f", 0, 0.3024, 0.6078], ["Ag", "4c", 0, 0.8297, 0.25], ["Ag", "8f", 0, 0.1122, 0.0406]], "relaxed_in": "r²SCAN", "before_relaxation": {"source": "a calculated one from the Alexandria database", "space_group": "Cmcm", "cell": {"a": 4.649, "b": 11.167, "c": 16.283}, "sites": [["Sr", "4c", 0, 0.1282, 0.25], ["Sr", "8f", 0, 0.4043, 0.0992], ["Pd", "8f", 0, 0.2981, 0.6083], ["Ag", "4c", 0, 0.8371, 0.25], ["Ag", "8f", 0, 0.1157, 0.0391]]}}, "notes_on_the_results": {"notes": ["No lower state came from starting with parallel spins."]}, "run_times": {"relaxation_and_ground_state": ["The learned potential PET-MAD, first guess at the structure, which DFT may not use (16 atoms): 17 s on 4 vCPUs (AMD EPYC).", "r²SCAN single point, 2 runs (16 atoms): 32 s (96 k-points, light settings) and 44 s (30 k-points, spin-polarised) on 4 vCPUs (Intel Xeon).", "r²SCAN single point, 3 runs (16 atoms): from 8 s (96 k-points, spin-polarised, light settings) to 19 s (288 k-points) on 16 vCPUs, summing to 36 s.", "r²SCAN relaxation (16 atoms, 120 k-points, 5 steps): 13 s on 16 vCPUs (AMD EPYC).", "r²SCAN single point with band energies (16 atoms, 120 k-points, bands at 112 k-points): 16 s on 16 vCPUs (AMD EPYC).", "Together these used 24 vCPU-minutes."]}}